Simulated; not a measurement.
{"formula": "MnTi(PO4)2", "space_group": "P2_1/m", "property": "band gap", "method": {"name": "HSE06, without phonons or spin–orbit coupling", "program": "dft", "known_error": "In our tests on 44 magnetic insulators of 3d metals, HSE06 missed the measured gap, mostly an edge of absorption, by 0.7 eV on average, and was usually too wide."}, "notes": ["Whether the gap is direct is judged in the zone of the magnetic cell, which is twice as large as the crystal's primitive cell and folds its bands.", "Excitations within a partly filled d shell can absorb light far below this gap.", "The remaining notes are on the crystal's structure and ground state.", "r²SCAN+U can choose the wrong magnetic order, or give one to a crystal that really has none."], "values": {"band_gap_eV": 2.91, "gap_type": "direct", "least_direct_gap_eV": 2.91, "sizes_of_the_largest_moments_within_atomic_spheres_μB": {"Mn": 4.15}}, "structure": {"cell": {"a": 4.931, "b": 5.931, "c": 9.993, "beta": 90.42}, "sites": [["Mn", "2e", 0.0437, 0.25, 0.2731], ["Ti", "2e", 0.4571, 0.25, 0.7786], ["P", "2e", 0.5683, 0.25, 0.0918], ["P", "2e", 0.8761, 0.25, 0.6027], ["O", "2e", 0.1739, 0.25, 0.6489], ["O", "2e", 0.2664, 0.25, 0.1024], ["O", "2e", 0.6524, 0.25, 0.9428], ["O", "2e", 0.8527, 0.25, 0.4542], ["O", "4f", 0.2797, 0.5537, 0.3266], ["O", "4f", 0.2952, 0.5441, 0.8364]], "relaxed_in": "r²SCAN+U (U = 1.7 eV on Mn and 1.4 eV on Ti)", "starting_structure": "a calculated one from the Materials Project"}, "ground_state": {"method": "r²SCAN+U", "program": "dft", "energy_above_hull_meV_per_atom": 29, "band_gap_eV": 1.91, "magnetic_order": "antiferromagnetic"}, "notes_on_the_results": {"notes": ["The remaining notes are on the crystal's structure and ground state.", "Another structure of this formula, one from the Materials Project in space group R3, lies 15 meV per atom below the crystal."]}, "run_times": {"this_property": ["HSE06 single point with band energies (48 atoms, 18 k-points, bands at 9 k-points, spin-polarised): 95 s on 32 vCPUs (AMD EPYC)."]}}